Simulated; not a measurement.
{"formula": "CsBaMoF6", "space_group": "Imma", "property": "magnetic ground state among collinear orders", "method": {"name": "r²SCAN+U (U = 2.7 eV on Mo)", "program": "dft", "known_error": "On oxides and halides with a U in our tests, it told rightly whether a magnet has a net moment or is an antiferromagnet in 158 of 184, missed measured ordered moments by 0.3 μB on average, and gave an order to 10 of 11 that really have none. Its competing phases and elements may have used any of our builds. Put on one zero, their energies agreed within 0.13 meV per atom in nine of ten, but about one magnetic run in fifty ended in another state."}, "notes": ["The moments are spins alone, and a site's is that within a sphere whose radius is about 0.4 of its atom's shortest bond. That holds only a third to three quarters of a 4d or 5d ion's spin.", "A label such as F1 counts that element's sites, in the structure's order.", "The gap in r²SCAN+U may be too narrow, but a U on Mo or W can also open a gap in a crystal that is really a metal."], "caution": "Some of these results are doubtful; see the notes after them.", "structure": {"cell": {"a": 7.827, "b": 8.553, "c": 10.882}, "sites": [["Cs", "4e", 0, 0.25, 0.5958], ["Ba", "4a", 0, 0, 0], ["Mo", "4c", 0.25, 0.25, 0.25], ["F", "4e", 0, 0.25, 0.1787], ["F", "4e", 0, 0.25, 0.8762], ["F", "16j", 0.2132, 0.0815, 0.3808]], "relaxed_in": "r²SCAN+U (U = 2.7 eV on Mo)", "starting_structure": "a calculated one from the Alexandria database"}, "values": {"magnetic_order": "ferromagnetic", "kind_of_order_is_decided_in_this_method": false, "net_moment_μB_per_formula_unit": 3.0, "magnetisation_T": 0.19, "site_moments_μB": {"Mo": 1.72, "F1": 0.04, "F3": 0.04}, "list_of_orders": [{"order": "spins opposed in none of the Mo–Mo pairs at 3.91 Å and all at 6.92 Å", "energy_meV_per_magnetic_atom": 0.0}, {"order": "parallel spins", "energy_meV_per_magnetic_atom": 0}, {"order": "spins opposed in none of the Mo–Mo pairs at 3.91 Å and half at 6.92 Å", "energy_meV_per_magnetic_atom": 0.0}, {"order": "spins opposed in half of the Mo–Mo pairs at 3.91 Å and all at 6.92 Å", "energy_meV_per_magnetic_atom": 1.4}, {"order": "spins opposed in all of the Mo–Mo pairs at 3.91 Å and all at 6.92 Å", "energy_meV_per_magnetic_atom": 2.8}]}, "ground_state": {"method": "r²SCAN+U", "program": "dft", "energy_above_hull_meV_per_atom": 28}, "notes_on_the_results": {"notes": ["By their coarse meshes of k-points, the list's energies can be several meV off.", "The magnetic order is undecided, since the lowest states are too close to rank with confidence. One of them has opposed spins and no net moment, and the values are for another.", "This is the lowest state found from nine collinear starts. The list's distances and energies, per Mo, are from rougher runs with fewer k-points, on the structure relaxed from parallel spins. With the full k-points, and relaxed only where that promised a gain, the best other state lies within 0.1 meV per Mo of it. The gap depends on the order: in r²SCAN+U and on the same k-points, another state, with opposed spins and no net moment, has a gap that is 0.11 eV wider. In the rougher runs, an opposed order at +2.8 meV per Mo has a gap in r²SCAN+U that is 0.36 eV wider than parallel spins'. The list leaves out further states, from +1.4 up."]}}